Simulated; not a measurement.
{"formula": "YNiP", "space_group": "P-6m2", "property": "Bader charges", "method": {"name": "r²SCAN, with Bader's analysis of the density", "program": "our DFT code", "known_error": "In our tests on over 100 crystals, our DFT code's and VASP's mean charges of an element differed by 0.01 e in the median, and by about 0.3 e at most, in perchlorates, where our DFT code's match a calculation with all the electrons."}, "notes": ["A Bader charge is not an oxidation state: in a salt it's usually smaller, and in an alloy it also counts how the atoms share the space.", "Our own script averages the atoms' charges, and gives any maximum of the density on a bond between two like atoms of a non-metal or metalloid to those atoms.", "Electrons between the atoms, as in an electride, count as an atom's unless the density has a maximum there."], "structure": {"cell": {"a": 3.863, "c": 3.923}, "sites": [["Y", "1a", 0, 0, 0], ["Ni", "1d", "1/3", "2/3", 0.5], ["P", "1f", "2/3", "1/3", 0.5]], "relaxed_in": "r²SCAN", "starting_structure": "a calculated one from the Alexandria database"}, "values": {"mean_charges_e": {"Y": 1.78, "Ni": -0.53, "P": -1.25}, "mean_basin_volumes_Å3": {"Y": 14.5, "Ni": 15.6, "P": 20.7}}, "ground_state": {"method": "r²SCAN", "program": "our DFT code", "energy_above_hull_meV_per_atom": 0, "magnetic_order": "none"}, "run_times": {"this_property": ["Our DFT code, r²SCAN single point with Bader charges (3 atoms, 17×17×17 k-mesh): 25 s on 4 vCPUs (Intel Xeon)."]}}